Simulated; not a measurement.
{"formula": "Ni2VTeSe2", "space_group": "P2_1/m", "property": "magnetic moments under pressure", "method": {"name": "r²SCAN+rVV10, from cells of slightly less and more volume with the shape and atoms relaxed, at 0 K", "program": "dft", "known_error": "In our tests of r²SCAN on three strongly magnetic metals, the net moment's fall with pressure was within 12% of the measured one in two of them, but three times too small in YFe₂, and in 29 crystals whose d ln m/d ln V was 1 or more, another meta-GGA found no magnetic order in half, and typically differed by a factor of two in the rest."}, "notes": ["Its molecules, chains or layers are only weakly bound to one another, so the modulus, and any slope per GPa, is rough.", "The values leave out spin–orbit coupling.", "The remaining notes are on the crystal's structure and ground state.", "Without a U, r²SCAN+rVV10 can turn an insulating sulfide or selenide with moments into a metal, as r²SCAN did GaV₄S₈ in our tests, though most such metals had no gap in HSE06 either.", "r²SCAN+rVV10 can give a metal moments that are too large, or that the real one lacks, and can choose the wrong order."], "values": {"log_moment_slope_with_log_volume": 2.16, "hydrostatic_bulk_modulus_GPa": 25.5}, "structure": {"cell": {"a": 7.28, "b": 3.638, "c": 9.534, "beta": 106.71}, "sites": [["Ni", "2e", 0.043, 0.25, 0.4299], ["Ni", "2e", 0.5898, 0.25, 0.087], ["V", "2e", 0.2121, 0.25, 0.7099], ["Te", "2e", 0.7186, 0.25, 0.5011], ["Se", "2e", 0.5508, 0.25, 0.8315], ["Se", "2e", 0.9267, 0.25, 0.1732]], "relaxed_in": "r²SCAN+rVV10", "starting_structure": "a calculated one from the Open Quantum Materials Database"}, "ground_state": {"method": "r²SCAN+rVV10", "program": "dft", "energy_above_hull_meV_per_atom": 64, "magnetic_order": "antiferromagnetic"}, "notes_on_the_results": {"notes": ["With 2% less and more volume (steps of 0.02 in ln V), and the shape and atoms relaxed, in the same magnetic order, the pressure changes by +0.56 and −0.46 GPa, which is a bulk modulus of 25.5 GPa. Each 1% of volume changes a by 0.61%, b by 0.11% and c by 0.45%, and the angles too.", "The integral of the spin density's size, which is 0.38 μB per atom, changes by −4.43% when squeezed and by +4.22% when stretched, so d ln m/d ln V is 2.16."]}, "run_times": {"this_property": ["r²SCAN+rVV10 relaxation in a fixed cell, 9 runs (24 atoms, 210 k-points, spin-polarised): from 84 s (3 steps) to 3.3 min (5 steps) on 16 vCPUs, summing to 21 min."]}}